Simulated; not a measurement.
{"formula": "Tl3Mg2CoF9", "space_group": "P-3m1", "property": "altermagnetism and spin splitting", "method": {"name": "r²SCAN+U (U = 2.3 eV on Co)", "program": "dft", "known_error": "Its classing of a given order agreed with a second analysis for all 137 antiferromagnets in our tests, so it is as sure as the calculated order and structure."}, "notes": ["These values belong to the calculated collinear order, which may well not be the real one, and another order would have others.", "The values leave out spin–orbit coupling.", "The remaining notes are on the crystal's structure and ground state.", "In our tests on five chlorides and bromides, the gap in r²SCAN with a U was up to 1.5 eV too narrow. We have tested no fluoride, whose gap may be several eV too narrow.", "r²SCAN+U can choose the wrong magnetic order, or give one to a crystal that really has none."], "caution": "The crystal's structure or ground state is in some doubt; see the notes after the results.", "values": {"is_altermagnet": false, "largest_spin_moment_within_a_sphere_μB": 2.68}, "structure": {"cell": {"a": 5.798, "c": 7.095}, "sites": [["Tl", "1a", 0, 0, 0], ["Tl", "2d", "1/3", "2/3", 0.3366], ["Mg", "2d", "1/3", "2/3", 0.8375], ["Co", "1b", 0, 0, 0.5], ["F", "3e", 0.5, 0, 0], ["F", "6i", 0.1693, 0.8307, 0.6694]], "relaxed_in": "r²SCAN+U (U = 2.3 eV on Co)", "starting_structure": "a calculated one from the Alexandria database"}, "ground_state": {"method": "r²SCAN+U", "program": "dft", "energy_above_hull_meV_per_atom": 1, "magnetic_order": "antiferromagnetic", "kind_of_order_is_decided_in_this_method": false}, "notes_on_the_results": {"notes": ["In the calculated order, spins are opposed in 2/3 of the Co–Co pairs at 5.80 Å and in all at 7.10 Å. The real crystal's pattern can be another.", "It isn't an altermagnet, since a translation takes one spin's atoms to the other's, which makes the two spins' bands the same at every k-point. None of the orders that were searched is one.", "The remaining notes are on the crystal's structure and ground state.", "The magnetic order is undecided, since the lowest states are too close to rank with confidence.", "The gap depends on the order: in r²SCAN+U and on the same k-points, another state, with a net moment of 3.0 μB per formula unit, has a gap that is 0.06 eV narrower."]}}